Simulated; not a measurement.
{"fragment": "SiHN(CH3)2", "formula": "SiC2H7N", "face": "C54-TiSi₂(131)", "about": "Part of a network of reactions for the thermal atomic layer deposition of TiSi2 on itself. The slab was cut from the crystal at rev-vdW-DF2's lattice (a = 4.805, b = 8.267, c = 8.541 Å), and is 7.5 Å thick, with its lowest 50% of atoms held and Si and Ti outermost. In rev-vdW-DF2 its surface energy is 10% above that of the lowest face that was tried, (111), at chemical potentials midway between those of the film's equilibria with its two neighbouring solids. In rev-vdW-DF2's tests of this slab with Cl, CO and an adatom, a finer k-mesh than the energies' moved an energy of adsorption by up to 0.01 eV (0.8%), a wider cell (where the site was the same) by 0.008 eV (0.5%), and more held layers by 0.01 eV (0.7%), where the percentages are of those energies' mean size. By rev-vdW-DF2's static energies this ending would take up more Si even at the film's Si-poor limit, so a lone fragment here binds to a face that would probably be partly covered. The film is taken to be this form of the crystal, though it may grow in another, or be amorphous.", "method": "Plane-wave PAW DFT. rev-vdW-DF2 made the structures and vibrations, from starts that learned potentials proposed, and r²SCAN+rVV10, optB88-vdW and RPBE are single points on those structures. optB88-vdW is close kin to rev-vdW-DF2, so their agreement shows little, and RPBE has no dispersion, so it binds large fragments too weakly. A star marks what is adsorbed. Each fragment is alone in its cell on a clean face, where a film that grows is crowded and rough. Energies are electronic, with no zero-point energy unless they say so. The slab is Ti24Si48, with its lowest 36 atoms held, in a cell of 1.11 nm² by 25 Å, with a dipole correction. Its k-mesh is 2×2 shifted for structures and 3×3 shifted for energies, which are extrapolated from a Gaussian smearing of 0.2 eV. Each energy had a search for lower electronic states. rev-vdW-DF2's also tested for a magnet, and the other methods have spin only where it found one. Free molecules and solids were relaxed in rev-vdW-DF2 too, in cells and meshes of their own, and each method has one cutoff for them and the slab. Atoms count as bonded within 1.22 times the sum of their covalent radii plus 0.1 Å, and hollows of different stacking aren't told apart. Wavenumbers are with the slab held still, so by the reduced mass the stretch of a bond to one of its atoms is too low, by up to about half where that atom is much the lighter.", "search": "The learned potential PET-MAD relaxed 112 starts, which were made by docking it at random sites. It then tried 64 changes to the lowest. Another learned potential relaxed 144 more starts. DFT relaxed 5 of the proposed structures.", "known_errors": ["Against 9 binding energies of H, O and small molecules on Ru, Rh and Ir, derived from measurements, the mean absolute error was 0.33 eV (29% of the mean size) in rev-vdW-DF2, 0.49 (43%) in r²SCAN+rVV10, 0.33 (29%) in optB88-vdW and 0.29 (25%) in RPBE. In rev-vdW-DF2, all of them were too strong. RPBE's error is mostly that of NH₃ and two alkanes, which it binds too weakly or not at all. In rev-vdW-DF2, 7 differences between them of over 0.2 eV (0.61 on average) were 25% off, and 100% had the right sign. So rev-vdW-DF2 missed our pass mark (0.2 eV and 25%, with differences under 50% off and 85% right in sign). Trends between faces are barely tested. No measured case had a halogen, a precursor or a large ligand, or was on Mo or a compound.", "A random 75 early fragments were searched again, about three times as hard and from another seed. In rev-vdW-DF2 that found a state over 0.1 eV lower (3% of a mean formation energy) in 6 of them, by at most 0.8 eV. The larger ones among them had had about 50 to 65 starts on PET-MAD, where later ones have 112."], "formation_energy_eV": {"reaction": "2 CH4(g) + NH3(g) + SiH4(g) → SiHN(CH3)2* + 4 H2(g)", "rev-vdW-DF2": -0.44, "r²SCAN+rVV10": -0.34, "optB88-vdW": -0.37, "RPBE": 1.03, "range": "1.47 eV, 270% of their mean size (0.10 eV without RPBE)", "signs": "differ, but only by RPBE's"}, "in_rev-vdW-DF2": {"bonded": "N to 1 Ti; Si to 3 Si and 2 Ti; H to 1 Ti", "bonds_to_the_slab_Å": {"N5–Ti(s)": [2.31], "Si10–Si(s)": [2.35, 2.38, 2.57], "Si10–Ti(s)": [2.66, 2.74], "H11–Ti(s)": [2.04]}, "own_bonds_Å": {"C1–N5": 1.48, "N5–C6": 1.48, "N5–Si10": 1.84, "Si10–H11": 1.64}, "bader_charge_e": -0.37, "bader_charges_e": {"C1": 0.29, "N5": -1.39, "C6": 0.3, "Si10": 0.99}, "work_function_eV": {"clean": 4.38, "with_it": 3.88}, "d_band_centre_of_the_bonded_atoms_when_clean_eV": 0.95, "largest_move_of_a_slab_atom_Å": 0.22, "wavenumbers_cm-1": "99 107 138 189 222 233 242 284 352 368 409 499 559 897 959 1016 1079 1102 1134 1209 1386 1389 1413 1421 1433 1437 1452 2900 2902 2962 2972 3006 3011", "poses_and_their_eV_above_it_on_the_structures_mesh": [["N to 1 Ti; Si to 3 Si and 2 Ti; H to 1 Ti", 0.0], ["N to 1 Ti; Si to 3 Si and 2 Ti; H to 1 Ti", 0.06], ["N to 1 Ti; Si to 3 Si and 2 Ti", 0.08], ["N to 1 Ti; Si to 1 Si and 2 Ti", 0.46], ["Si to 3 Si and 2 Ti; H to 1 Ti", 0.49]], "structure_Å": "C1 0.00 0.00 2.83; H2 -0.60 -0.23 3.73; H3 1.03 0.25 3.14; H4 0.05 -0.89 2.19; N5 -0.59 1.14 2.09; C6 -0.67 2.31 2.98; H7 -1.19 3.14 2.48; H8 0.34 2.64 3.25; H9 -1.22 2.06 3.91; Si10 -2.04 0.75 1.02; H11 -2.68 -0.55 1.80; Ti(s) 0.36 1.64 0.05; Si(s) -1.02 -0.38 -0.77; Si(s) -4.00 0.89 -0.63; Si(s) -2.25 2.85 -0.08; Ti(s) -3.20 -1.44 0.03"}, "run_times": ["a search for a fragment's poses with the learned potential PET-MAD (83 atoms): 500 s on 16 vCPUs (AMD EPYC).", "relaxations with a learned potential, and not DFT (83 atoms): 28 s on one shared H100.", "rev-vdW-DF2 relaxation of a slab, 6 runs (72 to 83 atoms): 31 to 202 s each on 16 vCPUs (AMD EPYC, Intel Xeon).", "rev-vdW-DF2 single point on a slab, with a search for lower electronic states, 3 runs (72 to 83 atoms): 14 to 344 s each on 16 vCPUs (AMD EPYC, Intel Xeon).", "r²SCAN+rVV10 single point on a slab, with a search for lower electronic states, 2 runs (72 to 83 atoms): 104 to 121 s each on 16 vCPUs (AMD EPYC, Intel Xeon).", "optB88-vdW single point on a slab, with a search for lower electronic states, 2 runs (72 to 83 atoms): 31 to 104 s each on 16 vCPUs (AMD EPYC, Intel Xeon).", "RPBE single point on a slab, with a search for lower electronic states, 2 runs (72 to 83 atoms): 40 to 41 s each on 16 vCPUs (AMD EPYC, Intel Xeon).", "rev-vdW-DF2 force constants of an adsorbate by finite differences in the DFT code, 2 runs (83 atoms): 407 to 526 s each on 16 vCPUs (Intel Xeon)."]}